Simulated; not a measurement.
{"material": "amorphous Hf₅₉La₄₁ oxynitride with 29% N", "nominal_atomic_percent": {"Hf": 22.98, "La": 15.97, "N": 17.71, "O": 43.35}, "how_its_cells_were_made": "The learned potential PET-MAD-S 1.6 cooled 6 melts of about 101 atoms (starting temperature 4400 to 4500 K) at 97 to 99 K/ps, with its pressure corrected to DFT's, to 45% of their starting temperature, and then to 300 K in a few ps. VASP, in r²SCAN+rVV10 without spin, then relaxed each glass's atoms and volume at 0 K. Springs kept the hot anions from pairing. So fast a quench leaves more disorder than a real glass has, and the composition may really crystallise or unmix.", "cell": "Number 2 of 6. One cell's values scatter about the glass's.", "atoms_in_the_cell": {"Hf": 24, "La": 16, "N": 18, "O": 45}, "structure": {"method": "A learned potential's quench, last relaxed in r²SCAN+rVV10 by our DFT code.", "cubic_cell_side_angstrom": 11.558, "positions_angstrom": {"Hf": [[10.53, 1.91, 11.48], [10.15, 9.65, 2.13], [8.66, 9.33, 8.19], [7.02, 1.31, 7.5], [4.2, 10.68, 6.26], [6.53, 1.93, 11.36], [1.48, 2.7, 8.78], [1.69, 0.73, 6.19], [11.32, 4.51, 6.95], [1.94, 6.5, 8.51], [4.16, 0.96, 9.64], [2.86, 6.75, 11.45], [7.64, 6.9, 2.94], [2.85, 9.83, 8.95], [10.17, 0.62, 8.48], [7.91, 4.51, 0.96], [8.38, 0.8, 2.36], [10.57, 6.22, 3.57], [2.81, 2.84, 0.48], [1.82, 6.04, 5.2], [4.82, 7.67, 5.49], [8.44, 10.9, 10.85], [8.36, 7.73, 11.46], [11.54, 8.67, 10.01]], "La": [[0.03, 8.93, 6.38], [8.54, 3.85, 9.27], [2.44, 9.18, 3.33], [4.62, 1.11, 3.16], [1.8, 11.29, 0.53], [7.5, 3.34, 4.42], [0.8, 3.08, 3.36], [7.44, 10.02, 4.91], [4.94, 4.52, 9.69], [10.14, 0.68, 5.19], [5.67, 8.02, 8.95], [4.26, 3.59, 6.18], [4.33, 4.99, 2.8], [11.06, 5.62, 0.14], [5.28, 9.6, 0.76], [7.66, 6.0, 6.59]], "N": [[4.22, 8.81, 7.18], [4.52, 1.77, 0.15], [9.49, 4.82, 7.47], [9.07, 1.62, 7.11], [7.61, 9.0, 10.05], [1.37, 10.05, 10.35], [3.29, 4.81, 0.37], [4.32, 10.41, 10.26], [3.74, 6.75, 9.65], [0.99, 2.61, 6.82], [6.8, 7.5, 1.19], [6.53, 3.09, 6.63], [1.1, 6.89, 10.46], [3.04, 0.03, 7.92], [6.08, 1.6, 9.34], [9.23, 10.82, 3.47], [11.14, 2.07, 9.57], [6.73, 3.96, 11.03]], "O": [[9.95, 0.19, 0.9], [0.73, 2.31, 0.93], [0.58, 9.91, 2.08], [9.51, 8.05, 3.24], [9.37, 9.99, 6.34], [10.47, 8.02, 0.1], [0.96, 4.63, 8.77], [5.22, 3.23, 3.96], [4.73, 9.64, 4.57], [8.17, 11.25, 8.67], [9.49, 2.15, 3.45], [8.8, 5.65, 4.45], [3.55, 2.93, 8.58], [0.53, 6.42, 6.86], [6.78, 5.06, 2.66], [2.61, 4.45, 4.37], [10.18, 10.45, 9.82], [2.26, 1.59, 10.41], [3.32, 7.13, 4.28], [6.11, 11.35, 6.49], [7.27, 8.33, 7.15], [0.53, 7.51, 4.35], [8.65, 1.43, 10.55], [2.98, 2.68, 2.42], [8.62, 9.57, 0.85], [3.02, 5.81, 6.82], [7.01, 0.06, 0.75], [5.47, 5.76, 5.54], [8.78, 5.83, 10.83], [2.03, 10.21, 5.54], [3.59, 1.03, 5.35], [9.69, 3.63, 0.26], [11.55, 11.43, 7.15], [6.91, 0.71, 3.74], [9.26, 5.94, 1.86], [3.5, 8.02, 1.3], [6.54, 5.81, 8.62], [10.31, 8.24, 8.37], [0.75, 1.01, 4.41], [1.41, 8.44, 8.23], [7.52, 2.6, 1.65], [3.61, 10.8, 2.02], [6.65, 7.84, 4.42], [0.28, 5.33, 2.31], [11.51, 4.84, 4.91]]}}, "density": {"method": "The volume that VASP's r²SCAN+rVV10 gave after the learned potential's quench.", "known_error": "It was 4% from the measured density (root mean square) in 45 oxide glasses and dense films.", "g_per_cm3": 8.04}, "thermal_conductivity": {"method": "Calculated by the harmonic theory of Allen and Feldman, in r²SCAN+rVV10 without spin, by our plane-wave PAW DFT code. That relaxed the cell's atoms again at its volume, to 0.003 eV/Å, and found its force constants by perturbation theory, at 500 eV and Γ. They were interpolated to 4×4×4 wavevectors, with the long-ranged forces of the Born charges. A mode's diffusivity sums its couplings to the others by the heat flux, and we gave that sum's delta function a Gaussian's standard deviation of 0.93 meV, which is four spacings of the lower half of the modes. The modes have Bose–Einstein statistics, and the structure is frozen at every temperature. Anharmonicity, the long free paths of sound waves, any electrons' heat and a film's interfaces are left out.", "known_error": "It usually reads low, and it failed its check on films. For about 55 bulk oxide glasses at room temperature, it gave a median 0.8 of the measured value, and 0.65 to 1.1 for eight in ten. About a quarter of those were measured as diffusivities, which we multiplied by our own heat capacities. For 19 oxide and nitride films the median was 0.8 too, but that range was 0.5 to 1.6, and it predicted the changes between one laboratory's films no better than assuming none. In–Zn and In–Ga–Zn oxides read 0.45 to 0.75, and no oxide of Hf or Zr could be checked. Other temperatures are nearly unchecked, and the cold values can be much lower still, as Si₃N₄'s was at 100 K.", "at_300_k_w_per_m_k": 0.737, "along_x_y_and_z_at_300_k_w_per_m_k": [0.783, 0.721, 0.708], "by_temperature_w_per_m_k": {"100 K": 0.413, "150 K": 0.54, "200 K": 0.63, "250 K": 0.693, "300 K": 0.737, "400 K": 0.791, "500 K": 0.82, "600 K": 0.837}}, "dielectric_response": {"method": "Perturbation theory in r²SCAN+rVV10 by our DFT code, on a shifted 2×2×2 mesh, with the ions' part from the harmonic modes at Γ. One soft mode can dominate that part in a cell.", "known_error": "These weren't themselves checked against measurements. In 356 oxide cells both constants were a median 2% above those of a method in VASP, whose static constant erred by about 25% against measured oxides. That one was 1.6 to 1.8 times too high for five of nine films with much La or Zr, and only 0.4 to 0.6 of the four highest measured constants, those of Nb₂O₅, SrTa₂O₆, LaLuO₃ and a bismuth borate.", "electronic_dielectric_constant": 5.02, "static_dielectric_constant": 22.9, "mean_born_charges_e": {"Hf": 4.53, "La": 4.21, "N": -3.17, "O": -2.64}}, "run_times": ["r²SCAN+rVV10 relaxation, perturbation theory with a field and Allen–Feldman sums in our DFT code (103 atoms): 1,151 s on 16 vCPUs (AMD EPYC)."]}